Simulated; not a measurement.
{"material": "amorphous SiO₂/largely crystalline HfO₂ with an oxide layer of 50% Ga and 50% V", "family": "dipole layers between amorphous silica and largely crystalline hafnia", "design": {"dopant": "V", "codopant": "Ga", "share": 50}, "added_cations_1e14_per_cm2": {"Ga": 3.63, "V": 3.63}, "method": "Learned potentials made this structure. NEP89 quenched the two films, and PET-MAD relaxed them, and then, with every mass set to 25 u, melted the middle of the stack at 5000 K, held it at 3200 K for 4.5 ps, cooled it to 1400 K in 9 ps and then to 100 K, and relaxed it. r²SCAN at 500 eV (PAW, Γ point, dipole correction) then relaxed it for up to 12 steps, towards 0.12 eV/Å. Atoms tagged 0 stayed where the potentials put them, and those tagged 2 moved as one body. The undoped stacks' and crystalline oxides' values were calculated beforehand in the DFT code, with the same PAW files. A threshold shift is the vacuum step of a blank, which is the same stack with a layer of HfO₂, less this stack's.", "check_against_measurements": "This method missed its check: for six elements, differences between mean shifts were 0.32 V off, where 0.25 was allowed and predicting no change gives 0.44. That supports a large change's direction, and not its size. The other quantities are unchecked. No measured shift was compared for Ga. No measured shift was compared for V.", "limits": "There is no silicon channel, gate metal or fixed charge, and the layer was put at the interface by hand. The potentials have no explicit long-range electrostatics. PET-MAD's energies favour large dipoles more than r²SCAN's do, so it probably exaggerates differences between layers. The slab's free faces can set its gap. The melt's height is fixed by an assumed volume for each oxide, which the added thickness mostly repeats.", "note": "This is one small glass. Its step scatters from glass to glass by 0.6 to 1.2 V, depending on the layer, so only the mean of many is a prediction. A state's shares are as the DFT code divides it among the atoms, and another division would give other shares.", "zero_of_the_shifts": "The blank only adds HfO₂ to HfO₂, which should shift nothing, yet its vacuum step lies 0.26 ± 0.05 V from that of the stack with no layer, for an unknown cause. So the zero of these shifts is unsure by about that much, and those from the blank were mostly more negative than the measured ones. This layer's mean shift is negative from the blank and positive from the stack with no layer, so the calculation doesn't show which way it moves a threshold.", "threshold_shift_of_all_cells_V": {"mean": -0.063, "standard_error": 0.073, "cells": 124, "mean_from_the_stack_with_no_layer": 0.216}, "r2SCAN": {"vacuum_step_hafnia_less_silica_eV": -1.945, "slab_gap_eV": 1.9, "highest_filled_state_shares": {"O": 0.96, "Si": 0.03, "Hf": 0.0, "V": 0.0, "Ga": 0.01}, "lowest_empty_state_shares": {"O": 0.23, "Si": 0.0, "Hf": 0.03, "V": 0.73, "Ga": 0.0}, "threshold_shift_V": 1.149, "largest_force_left_eV_per_angstrom": 0.052, "dopants": {"Ga": {"effective_coordination_number": 3.91, "oxygen_bond_angstrom": 1.865, "share_of_its_oxygens_on_Si": 0.15, "share_of_its_oxygens_on_Hf": 0.54}, "V": {"effective_coordination_number": 4.26, "oxygen_bond_angstrom": 1.752, "share_of_its_oxygens_on_Si": 0.0, "share_of_its_oxygens_on_Hf": 0.78}}, "Si_O_Si_bridges": 46, "oxygens_on_one_Si": 4, "O_O_bonds": 0}, "structure_from_the_learned_potentials": {"cell_angstrom": [10.5, 10.5, 29.0], "elements": "O Si O O Si O O O Si O O O Si Si O O Si O O Si Si Si O O O O O O O Si Si O O Si O Si Si O Si O O O O O O O Si O O Si O Si O Si O Si O O O Si O O O Si O O Si Si O O O O O O Hf O O Hf O Hf O Hf O O Hf O O O O O O Hf O O Hf Hf O O Hf O Hf O O O O O O Hf Hf Hf O Hf O Hf Hf O Hf O O O O Hf O O O Hf Hf O O Hf O O O Hf O O Hf O O O Hf O O O O O O V O O Ga O V O Ga O O Ga O O O O V V O O Ga O", "tags": "111010011110011110000000011011011100110100001000111110100110100100001011222122221211212122112121111122112111112221121122112212211222121112221221111111111111111111111111", "positions_angstrom": [[1.996, 9.174, 10.398], [9.926, 9.586, 13.161], [5.973, 6.184, 9.019], [5.727, 4.44, 7.231], [3.4, 8.593, 11.017], [9.86, 3.636, 5.832], [4.069, 10.345, 7.57], [7.654, 8.071, 10.556], [0.748, 1.538, 11.793], [6.889, 3.92, 9.62], [6.007, 8.185, 12.743], [3.89, 1.062, 5.228], [5.192, 7.603, 6.016], [6.22, 1.264, 10.816], [1.036, 4.62, 10.077], [3.138, 5.876, 9.147], [1.506, 5.952, 9.236], [2.062, 2.992, 5.58], [9.553, 6.292, 5.99], [6.739, 4.906, 8.389], [4.602, 10.347, 6.025], [10.162, 10.208, 6.457], [0.714, 2.523, 7.768], [4.682, 3.587, 5.143], [3.867, 2.398, 7.486], [8.382, 9.22, 12.931], [2.299, 1.282, 12.218], [0.279, 1.008, 5.66], [8.971, 2.404, 9.072], [8.53, 8.662, 9.315], [3.622, 2.554, 5.866], [0.757, 7.02, 10.198], [4.91, 1.813, 11.639], [7.14, 8.904, 11.903], [6.201, 0.14, 6.192], [4.479, 6.776, 8.859], [0.571, 8.509, 10.758], [0.54, 1.358, 10.204], [4.22, 1.172, 8.512], [3.178, 1.185, 9.736], [7.399, 4.626, 5.255], [4.439, 8.884, 5.318], [8.222, 4.952, 7.702], [5.248, 6.187, 5.221], [5.7, 1.266, 9.237], [1.017, 6.368, 7.697], [5.783, 4.693, 5.639], [9.318, 7.638, 8.325], [0.422, 5.48, 12.735], [0.167, 4.474, 11.486], [4.063, 9.955, 11.586], [3.572, 0.962, 11.299], [10.268, 0.58, 12.622], [8.778, 4.847, 6.156], [6.684, 10.302, 11.24], [7.301, 9.563, 6.695], [8.658, 9.953, 5.916], [0.492, 3.057, 12.196], [3.212, 7.556, 12.226], [10.303, 7.266, 7.081], [7.51, 2.157, 11.226], [10.142, 0.188, 8.012], [4.367, 7.405, 7.386], [8.201, 3.23, 10.244], [7.586, 9.566, 8.298], [0.325, 8.695, 6.427], [10.347, 1.604, 8.779], [0.586, 2.57, 6.152], [9.111, 4.334, 10.992], [6.732, 8.081, 6.293], [9.804, 9.305, 10.131], [4.377, 8.026, 9.872], [8.728, 9.457, 21.842], [5.228, 6.735, 22.041], [1.729, 8.209, 23.427], [2.297, 0.988, 15.614], [3.47, 1.813, 23.851], [10.475, 0.372, 22.321], [5.221, 4.205, 21.845], [10.475, 5.621, 22.328], [3.4, 5.4, 20.255], [5.23, 8.208, 23.432], [1.656, 0.714, 18.684], [6.622, 7.539, 16.67], [6.976, 0.371, 22.328], [6.799, 1.964, 16.646], [6.974, 1.81, 23.856], [5.785, 9.789, 18.054], [10.478, 9.504, 23.794], [1.726, 6.734, 22.039], [10.455, 9.522, 14.697], [8.893, 4.03, 19.759], [1.725, 1.485, 22.035], [8.521, 2.162, 19.098], [8.722, 2.957, 23.432], [1.802, 9.343, 19.632], [3.652, 0.238, 20.119], [7.081, 5.212, 20.126], [3.839, 5.869, 16.378], [3.459, 2.971, 19.898], [1.722, 2.956, 23.428], [6.981, 9.504, 23.804], [1.756, 5.786, 18.032], [3.92, 8.131, 16.943], [3.478, 7.064, 23.851], [8.922, 7.473, 18.195], [10.389, 1.568, 17.143], [5.114, 4.34, 19.75], [6.854, 1.116, 18.496], [1.69, 9.32, 15.549], [10.475, 1.81, 23.852], [3.476, 5.621, 22.326], [8.727, 6.735, 22.04], [0.918, 5.519, 14.675], [1.788, 4.372, 19.525], [8.725, 1.488, 22.039], [0.372, 7.128, 17.587], [0.254, 8.055, 19.66], [3.48, 9.507, 23.803], [10.479, 7.062, 23.855], [8.4, 4.737, 17.88], [8.86, 8.969, 19.689], [5.233, 9.455, 21.846], [5.226, 1.484, 22.042], [4.543, 6.766, 14.859], [8.729, 8.208, 23.429], [6.975, 5.62, 22.329], [10.449, 5.263, 20.132], [1.268, 8.955, 17.517], [3.475, 0.371, 22.325], [6.966, 4.253, 23.806], [1.732, 9.456, 21.842], [0.149, 3.666, 15.49], [5.222, 2.959, 23.431], [6.85, 0.036, 20.253], [10.376, 0.042, 20.188], [5.189, 9.063, 19.876], [8.717, 4.207, 21.848], [6.98, 7.061, 23.857], [1.723, 4.206, 21.845], [7.159, 6.44, 18.299], [10.468, 4.253, 23.802], [3.471, 4.256, 23.803], [4.275, 1.295, 17.666], [3.431, 8.218, 19.698], [5.512, 9.951, 15.429], [8.721, 10.411, 18.322], [3.179, 1.608, 18.818], [7.586, 3.932, 15.043], [3.308, 9.482, 14.318], [9.004, 4.396, 16.108], [6.907, 7.911, 19.713], [5.44, 8.774, 16.634], [0.198, 2.814, 19.58], [4.065, 0.633, 14.951], [9.899, 6.046, 15.985], [2.229, 3.081, 17.837], [4.39, 8.01, 13.55], [0.344, 8.503, 12.36], [5.113, 2.068, 14.512], [1.58, 7.264, 15.586], [2.573, 4.724, 15.346], [6.136, 3.054, 15.533], [10.121, 1.285, 18.763], [6.051, 2.704, 19.3], [5.097, 4.179, 16.225], [1.378, 2.496, 16.296], [5.215, 5.701, 18.203]]}, "structure_after_r2SCAN": {"cell_angstrom": [10.5, 10.5, 29.0], "elements": "O Si O O Si O O O Si O O O Si Si O O Si O O Si Si Si O O O O O O O Si Si O O Si O Si Si O Si O O O O O O O Si O O Si O Si O Si O Si O O O Si O O O Si O O Si Si O O O O O O Hf O O Hf O Hf O Hf O O Hf O O O O O O Hf O O Hf Hf O O Hf O Hf O O O O O O Hf Hf Hf O Hf O Hf Hf O Hf O O O O Hf O O O Hf Hf O O Hf O O O Hf O O Hf O O O Hf O O O O O O V O O Ga O V O Ga O O Ga O O O O V V O O Ga O", "tags": "111010011110011110000000011011011100110100001000111110100110100100001011222122221211212122112121111122112111112221121122112212211222121112221221111111111111111111111111", "positions_angstrom": [[1.983, 9.137, 10.263], [9.88, 9.558, 13.119], [5.962, 6.165, 9.039], [5.727, 4.44, 7.231], [3.38, 8.571, 10.903], [9.86, 3.636, 5.832], [4.069, 10.345, 7.57], [7.649, 8.021, 10.5], [0.718, 1.515, 11.808], [6.872, 3.896, 9.606], [5.983, 8.063, 12.627], [3.89, 1.062, 5.228], [5.192, 7.603, 6.016], [6.198, 1.218, 10.79], [1.031, 4.595, 10.042], [3.126, 5.914, 9.18], [1.492, 5.955, 9.234], [2.062, 2.992, 5.58], [9.553, 6.292, 5.99], [6.739, 4.906, 8.389], [4.602, 10.347, 6.025], [10.162, 10.208, 6.457], [0.714, 2.523, 7.768], [4.682, 3.587, 5.143], [3.867, 2.398, 7.486], [8.348, 9.173, 12.853], [2.268, 1.24, 12.22], [0.279, 1.008, 5.66], [8.949, 2.371, 9.045], [8.527, 8.66, 9.294], [3.622, 2.554, 5.866], [0.697, 6.992, 10.196], [4.888, 1.77, 11.607], [7.107, 8.836, 11.829], [6.201, 0.14, 6.192], [4.479, 6.776, 8.859], [0.564, 8.505, 10.709], [0.515, 1.361, 10.22], [4.22, 1.172, 8.512], [3.171, 1.146, 9.734], [7.399, 4.626, 5.255], [4.439, 8.884, 5.318], [8.222, 4.952, 7.702], [5.248, 6.187, 5.221], [5.702, 1.262, 9.214], [1.017, 6.368, 7.697], [5.783, 4.693, 5.639], [9.318, 7.638, 8.325], [0.387, 5.439, 12.681], [0.152, 4.44, 11.43], [3.967, 9.898, 11.635], [3.544, 0.922, 11.299], [10.221, 0.586, 12.656], [8.778, 4.847, 6.156], [6.616, 10.241, 11.206], [7.301, 9.563, 6.695], [8.658, 9.953, 5.916], [0.508, 3.051, 12.208], [3.179, 7.378, 11.95], [10.303, 7.266, 7.081], [7.493, 2.101, 11.198], [10.142, 0.188, 8.012], [4.367, 7.405, 7.386], [8.171, 3.181, 10.215], [7.586, 9.566, 8.298], [0.325, 8.695, 6.427], [10.347, 1.604, 8.779], [0.586, 2.57, 6.152], [9.1, 4.268, 10.963], [6.732, 8.081, 6.293], [9.782, 9.312, 10.127], [4.435, 8.102, 9.79], [8.472, 8.74, 21.711], [4.973, 6.017, 21.91], [1.474, 7.491, 23.296], [2.301, 0.408, 15.586], [3.215, 1.095, 23.72], [10.22, -0.346, 22.19], [4.966, 3.487, 21.714], [10.22, 4.903, 22.197], [3.148, 4.683, 20.09], [4.975, 7.49, 23.301], [1.446, 0.092, 18.604], [6.367, 6.702, 16.5], [6.721, -0.347, 22.197], [6.708, 1.238, 16.502], [6.719, 1.092, 23.725], [5.577, 9.022, 17.901], [10.223, 8.786, 23.663], [1.471, 6.016, 21.908], [10.337, 9.392, 14.669], [8.626, 3.29, 19.638], [1.47, 0.767, 21.904], [8.303, 1.42, 18.964], [8.467, 2.239, 23.301], [1.58, 8.672, 19.469], [3.403, -0.489, 20.018], [6.84, 4.552, 20.003], [4.19, 5.258, 15.967], [3.287, 2.219, 19.893], [1.467, 2.238, 23.298], [6.726, 8.786, 23.674], [1.18, 5.085, 17.974], [3.78, 7.366, 16.651], [3.222, 6.347, 23.72], [8.65, 6.863, 17.997], [10.246, 0.892, 16.981], [4.896, 3.671, 19.613], [6.578, 0.448, 18.371], [1.519, 8.807, 15.439], [10.219, 1.092, 23.721], [3.221, 4.903, 22.195], [8.472, 6.017, 21.909], [0.807, 5.011, 14.582], [1.478, 3.723, 19.399], [8.47, 0.77, 21.908], [0.093, 6.557, 17.377], [-0.013, 7.422, 19.481], [3.225, 8.789, 23.672], [10.224, 6.344, 23.724], [8.227, 4.028, 17.739], [8.605, 8.308, 19.542], [4.978, 8.737, 21.715], [4.971, 0.766, 21.911], [4.673, 6.266, 14.435], [8.474, 7.49, 23.298], [6.72, 4.902, 22.198], [10.149, 4.543, 20.082], [1.156, 8.355, 17.406], [3.22, -0.347, 22.194], [6.71, 3.535, 23.675], [1.477, 8.738, 21.711], [0.19, 3.083, 15.428], [4.967, 2.241, 23.3], [6.614, -0.669, 20.098], [10.132, -0.625, 20.052], [4.959, 8.335, 19.74], [8.461, 3.489, 21.717], [6.724, 6.343, 23.726], [1.467, 3.488, 21.714], [6.991, 5.718, 18.186], [10.212, 3.535, 23.671], [3.216, 3.538, 23.672], [4.266, 0.66, 17.758], [3.209, 7.526, 19.489], [5.411, 9.278, 15.294], [8.528, 9.728, 18.144], [3.008, 0.956, 18.777], [7.758, 2.99, 14.795], [3.158, 8.905, 14.213], [8.972, 3.68, 16.001], [6.674, 7.196, 19.589], [5.297, 8.06, 16.445], [-0.064, 2.155, 19.397], [3.984, -0.014, 14.779], [9.672, 5.378, 15.813], [2.113, 2.441, 17.777], [4.367, 7.622, 13.298], [0.388, 8.562, 12.315], [5.133, 1.312, 14.293], [1.115, 6.836, 15.388], [2.585, 4.468, 15.241], [6.24, 2.263, 15.254], [9.903, 0.571, 18.595], [5.956, 2.098, 19.216], [5.319, 3.558, 15.817], [1.261, 1.817, 16.252], [5.06, 4.939, 18.014]]}, "run_times": ["melt and quench of 2 cells with the learned potential PET-MAD, 64 runs (168 atoms): 2,579 to 6,578 s each on 4 vCPUs (AMD EPYC, Intel Xeon).", "r²SCAN relaxation, 128 runs (168 atoms): 126 to 1,663 s each on 16 vCPUs (AMD EPYC, Intel Xeon).", "HSE06 single point, 4 runs (168 atoms): 616 to 1,709 s each on 16 vCPUs (AMD EPYC, Intel Xeon)."]}